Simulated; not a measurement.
{"material": "ZrO2 with Mg on 9.38% of the cation sites and compensating vacancies on 4.69% of the O sites, stress-free", "series": ["Fluorite oxides with 3 Mg on cation sites and 3 anion vacancies, in a cell of 32 formula units, stress-free: the host changes", "ZrO2 with 3 X on cation sites and 3 anion vacancies, in a cell of 32 formula units, stress-free: the element X changes", "ZrO2 with n Mg on cation sites and n anion vacancies, in a cell of 32 formula units, stress-free: the number n changes"], "method": "Plane-wave PAW DFT in our DFT code, with static nuclei, in a neutral periodic cell of 32 formula units, Zr29Mg3O61. Structures were searched with the learned potential PET-MAD, which also proposed the steps, and relaxed on r²SCAN+rVV10's forces at the k-point (¼, ¼, ¼). Values in r²SCAN, PBEsol and LDA are each relaxed again in that functional, on its own lattice, and HSE06's are single points on the r²SCAN+rVV10 structures. Energies, gaps and charges are taken on four k-points that include Γ, after a search for lower electronic states, which also tries spin in the main method, and in the others if the gap is narrow. A gap is between the last filled and the first empty level there, a defect's included. The smooth cutoff is centred at 570 eV, or 510 eV in HSE06. The cell's edges are free and its angles held. The polar phase's long axis is a, its polar and spacer layers alternate along b, and its polar axis is c. Space groups are those of the pure oxides. The starting state was tested for a plateau by relaxing its atoms further, towards 0.001 eV/Å, and then its cell if they moved, and any fall of over 0.5 meV per formula unit was kept. The reversed states and any minimum on a route weren't tested so. The cations are in one fixed quasi-random arrangement. Coordinations are Hoppe's effective ones, with their weighted bond lengths. The dopants' and vacancies' sites aren't searched again in the reversed state, so it can differ in energy. Uniform reversal is a climbing elastic band on which the rows of anions along c are held in step, as is the ions' net shift along a and b. The atoms are otherwise free. A barrier is its top over the starting state. That top wasn't tested for a second unstable direction, so a lower way may lie beside it. The polarisation is half the charge that a reversal moves along c, by Berry phases. Those phases, and the images' and the reversed state's energies, are at (¼, ¼, ¼). The steepest slope is the field along c at which the band's own path would run downhill throughout. Nothing is relaxed in a field, so it only estimates the intrinsic coercive field. Real films switch by nuclei and moving walls, at lower fields. The free path holds no atoms, and its barrier depends on the cell's size. It was searched with PET-MAD, on which its way between the saddles rests. The other methods have only the saddle that is highest in the main one.", "known_errors": ["The checks against measurements give mean differences, for r²SCAN+rVV10 unless another method is named. Our marks were set beforehand. A value's is in brackets, and changes between compositions or stresses have to be within 50% of their size, with 80% going the right way.", "The polarisation by the tetragonal route, against spontaneous ones inferred from Y-doped HfO2 films: 12% off on 3 values (mark 20%). This met our marks.", "That polarisation, against √3 times the remanent one of (111) HfO2 films with Ce, Y or Zr: 2.1 times as large on 5 values (mark 20%); the changes are 46% off; 2 of 2 go the right way. This missed our marks. A remanent value counts only the part of a film that is polar and switches.", "The steepest slope of a uniform reversal's energy against its polarisation, on the route where it's least, against the coercive fields along c of (111) HfO2 films with Ce, Y or Zr: 7.7 times as large on 5 values (mark 50%). This missed our marks. Films switch by nuclei and moving walls.", "Barriers have no measured values. Other dopants weren't checked, nor the effects of vacancies or strain.", "VASP's r²SCAN+rVV10 differs by 4% on 22 barriers (of 74 meV per formula unit on average).", "In undoped crystals, on 24 barriers (of 106 meV per formula unit on average), the differences from the RPA are 5% for r²SCAN+rVV10, 7% for r²SCAN, 5% for PBEsol, 9% for LDA and 12% for HSE06.", "The free path is searched twice, the second time harder, and the lower sound one is kept. ", "Our DFT code warns that the Berry phases' mesh is coarse, but 2×2×4 k-points changed 15 polarisations by 0.3% at most.", "Another quasi-random arrangement of the dopants changed 48 uniform barriers by 11% on average, and 37 meV per formula unit at most."], "doubts": ["Some of these results are doubtful; see the notes after them."], "starting_state": {"r²SCAN+rVV10": {"a_b_c_A": [5.209, 5.08, 5.084], "volume_per_cation_site_A3": 33.63, "by_element": {"Mg": {"coordination": 5.2, "bond_A": 2.082, "bader_charge_e": 1.76}, "Zr": {"coordination": 6.5, "bond_A": 2.136, "bader_charge_e": 2.68}, "O": {"coordination": 3.4, "bond_A": 2.133, "bader_charge_e": -1.36}}, "mean_anion_shifts_from_fluorite_A": {"tetragonal_along_a": 0.298, "polar_along_c": 0.222, "antipolar_along_c": 0.22}}, "gap_eV": {"r²SCAN+rVV10": 4.0, "HSE06": 5.1}}, "uniform_reversal": {"by the tetragonal structure": {"motion": "The threefold oxygens go back through their fluorite sites, and the same layers end polar.", "barrier_meV_per_formula_unit": {"r²SCAN+rVV10": 17.1, "r²SCAN": 18.6, "PBEsol": 17.4, "HSE06": 17.0}, "polarisation_uC_per_cm2": {"r²SCAN+rVV10": 39.3, "r²SCAN": 39.2, "PBEsol": 41.0}, "steepest_slope_as_a_field_there_and_back_MV_per_cm": {"r²SCAN+rVV10": [7.6, 5.6], "r²SCAN": [6.7, 5.2], "PBEsol": [7.8, 6.0]}, "reversed_state's_energy_meV_per_formula_unit": {"r²SCAN+rVV10": 13.8, "r²SCAN": 13.4, "PBEsol": 13.0}, "r²SCAN+rVV10": {"tetragonal_minimum": "yes", "note": "A structure on the way lies below both polar states, so they're only metastable against it.", "anions'_mean_travel_against_the_cations_A": 0.431, "effective_charge_of_an_anion_over_that_travel_e": -2.01, "images": {"charge_switched_uC_per_cm2": [0.0, 5.3, 10.7, 15.7, 25.2, 34.4, 41.1, 47.1, 54.1, 61.2, 67.8, 73.4, 78.6], "energy_meV_per_formula_unit": [0.0, 3.3, 8.4, 10.1, 5.5, -5.1, -9.1, -3.1, 7.4, 14.1, 17.1, 15.5, 13.8], "largest_force_left_eV_per_A": 0.04}}, "top": {"r²SCAN+rVV10": {"a_b_c_A": [5.202, 5.083, 5.082], "volume_per_cation_site_A3": 33.6, "by_element": {"Mg": {"coordination": 4.7, "bond_A": 2.066, "bader_charge_e": 1.76}, "Zr": {"coordination": 6.4, "bond_A": 2.135, "bader_charge_e": 2.68}, "O": {"coordination": 3.3, "bond_A": 2.131, "bader_charge_e": -1.36}}, "mean_anion_shifts_from_fluorite_A": {"tetragonal_along_a": 0.272, "polar_along_c": -0.146, "antipolar_along_c": -0.127}}, "gap_eV": {"r²SCAN+rVV10": 4.04, "HSE06": 5.12}}}, "with the layers changing roles": {"motion": "The spacer layers turn polar as the polar ones turn into spacers. Halfway is the Pbcn structure, or the tetragonal one where the antipolar shift vanishes.", "no_band_to_a_reversed_state": "In r²SCAN+rVV10 the reversed state relaxed to a structure nearer to the tetragonal phase. It ended 0.20 Å rms from the pure tetragonal phase, with 0 atoms over 0.7 Å from its sites, and 11% of the way to the polar phase."}, "across the cation planes": {"motion": "The threefold oxygens go on through a plane of cations, by the Pbcm structure. That moves charge the opposite way to the other two routes.", "barrier_meV_per_formula_unit": {"r²SCAN+rVV10": 142.1, "r²SCAN": 150.4, "PBEsol": 139.4, "LDA": 138.5, "HSE06": 166.1}, "polarisation_uC_per_cm2": {"r²SCAN+rVV10": 73.0, "r²SCAN": 73.3, "PBEsol": 72.6, "LDA": 74.8}, "steepest_slope_as_a_field_there_and_back_MV_per_cm": {"r²SCAN+rVV10": [16.2, 11.7], "r²SCAN": [17.1, 12.7], "PBEsol": [16.9, 12.1], "LDA": [17.2, 11.7]}, "reversed_state's_energy_meV_per_formula_unit": {"r²SCAN+rVV10": 32.3, "r²SCAN": 31.3, "PBEsol": 29.9, "LDA": 32.0}, "r²SCAN+rVV10": {"anions'_mean_travel_against_the_cations_A": 0.809, "effective_charge_of_an_anion_over_that_travel_e": -1.99, "images": {"charge_switched_uC_per_cm2": [0.0, 9.4, 21.9, 38.0, 57.1, 79.8, 94.1, 110.4, 125.1, 136.9, 146.0], "energy_meV_per_formula_unit": [0.0, 9.6, 45.5, 98.6, 134.4, 142.0, 132.2, 98.6, 62.5, 39.3, 32.3], "largest_force_left_eV_per_A": 0.05}}, "top": {"r²SCAN+rVV10": {"a_b_c_A": [5.258, 5.011, 5.016], "volume_per_cation_site_A3": 33.04, "by_element": {"Mg": {"coordination": 5.0, "bond_A": 2.061, "bader_charge_e": 1.76}, "Zr": {"coordination": 6.2, "bond_A": 2.128, "bader_charge_e": 2.66}, "O": {"coordination": 3.2, "bond_A": 2.116, "bader_charge_e": -1.35}}, "mean_anion_shifts_from_fluorite_A": {"tetragonal_along_a": 0.346, "polar_along_c": 0.649, "antipolar_along_c": 0.649}}, "gap_eV": {"r²SCAN+rVV10": 3.57, "HSE06": 4.66}}}}, "easiest_uniform_route": {"r²SCAN+rVV10": "by the tetragonal structure", "r²SCAN": "by the tetragonal structure", "PBEsol": "by the tetragonal structure", "HSE06": "by the tetragonal structure"}, "lowest_free_path_found": {"search": "PET-MAD relaxed 8 paths, towards 2 reversed states. The one that was kept, by its r²SCAN+rVV10 top, began as the route by the tetragonal structure, taken as a moving front. It has 1 high summit in PET-MAD, of which r²SCAN+rVV10 refined 1.", "barrier_meV_per_formula_unit": {"r²SCAN+rVV10": 14.3, "r²SCAN": 14.5, "PBEsol": 13.7, "HSE06": 14.2}, "note": "Its rows of oxygen are in step at its top, as at a saddle of uniform reversal, though a single atom can lead the motion there. That top is lower than the bands above found.", "r²SCAN+rVV10": {"barrier_eV_per_cell": 0.46, "rows_of_oxygen_at_the_top": {"under a fifth of the way": 0, "on their way": 1, "over four fifths of the way": 7}}, "top": {"r²SCAN+rVV10": {"a_b_c_A": [5.208, 5.081, 5.082], "volume_per_cation_site_A3": 33.62, "by_element": {"Mg": {"coordination": 4.7, "bond_A": 2.061, "bader_charge_e": 1.76}, "Zr": {"coordination": 6.4, "bond_A": 2.135, "bader_charge_e": 2.68}, "O": {"coordination": 3.3, "bond_A": 2.132, "bader_charge_e": -1.36}}, "mean_anion_shifts_from_fluorite_A": {"tetragonal_along_a": 0.28, "polar_along_c": -0.165, "antipolar_along_c": -0.148}}, "gap_eV": {"r²SCAN+rVV10": 4.01, "HSE06": 5.08}}}, "changes": {"from": "ZrO2, stress-free", "the barrier to uniform reversal by the tetragonal structure, in meV per formula unit": {"r²SCAN+rVV10": -25.1, "r²SCAN": -22.2, "PBEsol": -24.1, "HSE06": -24.1, "methods_agree_on_the_sign": "yes among these, but there is no value in LDA"}, "the barrier to uniform reversal across the cation planes, in meV per formula unit": {"r²SCAN+rVV10": 13.0, "r²SCAN": 8.0, "PBEsol": 4.6, "LDA": 7.8, "HSE06": 2.3, "methods_agree_on_the_sign": "yes"}, "the barrier on the lowest free path found, in meV per formula unit": {"r²SCAN+rVV10": -27.9, "r²SCAN": -26.3, "PBEsol": -27.9, "HSE06": -26.7, "methods_agree_on_the_sign": "yes among these, but there is no value in LDA"}, "the polarisation that reverses by the tetragonal structure, in μC/cm²": {"r²SCAN+rVV10": -14.4, "r²SCAN": -12.5, "PBEsol": -13.5, "methods_agree_on_the_sign": "yes among these, but there is no value in LDA"}, "the polarisation that reverses across the cation planes, in μC/cm²": {"r²SCAN+rVV10": 6.5, "r²SCAN": 5.5, "PBEsol": 6.4, "LDA": 8.7, "methods_agree_on_the_sign": "yes"}}, "r²SCAN+rVV10_structure_at_the_top_by_the_tetragonal_structure": {"cell_A": [[10.404, 0.0, 0.0], [0.0, 10.167, 0.0], [0.0, 0.0, 10.165]], "fractional_positions": {"Mg": "0.9771 0.0364 0.0323; 0.2564 0.4855 0.2654; 0.4946 0.4929 0.5175", "Zr": "0.9898 0.0055 0.5326; 0.0090 0.2383 0.2782; 0.0100 0.2417 0.7788; 0.9852 0.5118 0.0281; 0.0040 0.4929 0.5140; 0.0002 0.7361 0.2872; 0.0250 0.7250 0.7621; 0.2556 0.0076 0.2750; 0.2559 0.0053 0.7850; 0.2314 0.2412 0.0282; 0.2412 0.2455 0.5238; 0.2662 0.4912 0.7700; 0.2514 0.7405 0.0135; 0.2476 0.7550 0.5201; 0.4857 0.0109 0.0233; 0.4905 0.0022 0.5280; 0.5022 0.2505 0.2812; 0.5101 0.2616 0.7576; 0.4832 0.5060 0.0324; 0.5222 0.7428 0.2755; 0.5116 0.7374 0.7631; 0.7586 0.0060 0.2680; 0.7420 0.0136 0.7685; 0.7342 0.2438 0.0253; 0.7435 0.2520 0.5204; 0.7536 0.5044 0.2769; 0.7633 0.5017 0.7682; 0.7405 0.7435 0.0289; 0.7556 0.7540 0.5302", "O": "0.1295 0.1043 0.1525; 0.1076 0.1058 0.4018; 0.1412 0.1093 0.6496; 0.1005 0.1105 0.8999; 0.0698 0.3538 0.1137; 0.1585 0.3492 0.3710; 0.0911 0.3532 0.6212; 0.1784 0.3385 0.8568; 0.1163 0.6611 0.1323; 0.1250 0.6117 0.3936; 0.1540 0.6137 0.6453; 0.1186 0.5958 0.8909; 0.1549 0.8541 0.3479; 0.0965 0.8496 0.6106; 0.1425 0.8549 0.8810; 0.3828 0.1395 0.1526; 0.3591 0.1246 0.4031; 0.3926 0.1263 0.6541; 0.3510 0.1297 0.9062; 0.3164 0.4052 0.0963; 0.4098 0.4009 0.3628; 0.3479 0.3760 0.6258; 0.4286 0.4026 0.8643; 0.3829 0.6412 0.1625; 0.4009 0.6403 0.6156; 0.3628 0.6347 0.8871; 0.3178 0.8995 0.1156; 0.3990 0.8556 0.3908; 0.3388 0.8893 0.6341; 0.4144 0.8831 0.8780; 0.6349 0.1075 0.1423; 0.6035 0.1078 0.3929; 0.6385 0.1229 0.6381; 0.5954 0.1174 0.8897; 0.5704 0.3491 0.1148; 0.6678 0.3456 0.3598; 0.6014 0.3704 0.6198; 0.6775 0.3500 0.8616; 0.6335 0.6122 0.1464; 0.6070 0.6104 0.3976; 0.6604 0.6344 0.6559; 0.6110 0.6152 0.8988; 0.5913 0.8609 0.1293; 0.6639 0.8589 0.3790; 0.6010 0.8738 0.6346; 0.6812 0.8642 0.8832; 0.8746 0.1512 0.1529; 0.8597 0.1258 0.3992; 0.8871 0.1333 0.6477; 0.8518 0.1202 0.8977; 0.8160 0.4081 0.1047; 0.9102 0.3893 0.3652; 0.8451 0.3895 0.6170; 0.9257 0.4013 0.8655; 0.8790 0.6337 0.1572; 0.8631 0.6293 0.4023; 0.9068 0.6223 0.6419; 0.8703 0.6549 0.8961; 0.8661 0.8882 0.1246; 0.9039 0.8787 0.3986; 0.8586 0.8775 0.6659"}}, "notes_on_the_results": {"doubts": ["Of two searches for the stress-free polar phase, before any neutral vacancy was added, the less distorted cell was kept, which lay 22% of the way to another phase or variant. The other, at 36%, was 7 meV per formula unit lower in r²SCAN+rVV10.", "In LDA, the reversed state of the route by the tetragonal structure relaxed to a structure nearer to the tetragonal phase. It ended 0.20 Å rms from the pure tetragonal phase, with 0 atoms over 0.7 Å from its sites, and 12% of the way to the antipolar phase.", "The free path reaches the same state as the route by the tetragonal structure over a lower top whose rows are also in step, so that band's barrier may be only an upper bound. The rest of the free path needn't be uniform, though.", "In LDA no saddle was found near the free path's top, so it has no value there."]}, "run_times": ["tighter r²SCAN+rVV10 relaxations of the phases in our DFT code, 12 runs (93 atoms): 53 to 770 s each on 8 vCPUs (AMD EPYC, Intel Xeon).", "one route's r²SCAN+rVV10 relaxations and elastic bands in our DFT code, with starts and steps from PET-MAD, 3 runs (93 atoms): 383 to 957 s each on 8 vCPUs (AMD EPYC).", "a search for paths with PET-MAD, and its r²SCAN+rVV10 saddles in our DFT code, 2 runs (93 atoms): 784 to 818 s each on 16 vCPUs (AMD EPYC).", "r²SCAN+rVV10 single points in our DFT code, with a search for lower electronic states and Bader charges (93 atoms): 610 s on 16 vCPUs (AMD EPYC).", "the phases, bands and saddle relaxed again in r²SCAN, in our DFT code, with steps from PET-MAD (93 atoms): 971 s on 8 vCPUs (AMD EPYC).", "tighter r²SCAN relaxations of the phases in our DFT code (93 atoms): 654 s on 8 vCPUs (Intel Xeon).", "r²SCAN single points in our DFT code, with a search for lower electronic states (93 atoms): 211 s on 16 vCPUs (AMD EPYC).", "the phases, bands and saddle relaxed again in PBEsol, in our DFT code, with steps from PET-MAD (93 atoms): 683 s on 8 vCPUs (AMD EPYC).", "tighter PBEsol relaxations of the phases in our DFT code (93 atoms): 353 s on 8 vCPUs (Intel Xeon).", "PBEsol single points in our DFT code, with a search for lower electronic states (93 atoms): 67 s on 16 vCPUs (AMD EPYC).", "the phases, bands and saddle relaxed again in LDA, in our DFT code, with steps from PET-MAD (93 atoms): 837 s on 8 vCPUs (AMD EPYC).", "tighter LDA relaxations of the phases in our DFT code (93 atoms): 278 s on 8 vCPUs (Intel Xeon).", "LDA single points in our DFT code, with a search for lower electronic states (93 atoms): 53 s on 16 vCPUs (AMD EPYC).", "HSE06 single points in our DFT code, with a search for lower electronic states (93 atoms): 45 s on one H200.", "r²SCAN+rVV10 single points in our DFT code, with a search for lower electronic states and Berry phases (93 atoms): 691 s on 16 vCPUs (AMD EPYC).", "r²SCAN single points in our DFT code, with a search for lower electronic states and Berry phases (93 atoms): 555 s on 16 vCPUs (AMD EPYC).", "PBEsol single points in our DFT code, with a search for lower electronic states and Berry phases (93 atoms): 136 s on 16 vCPUs (AMD EPYC).", "LDA single points in our DFT code, with a search for lower electronic states and Berry phases (93 atoms): 58 s on 16 vCPUs (AMD EPYC).", "r²SCAN+rVV10 single points in our DFT code, with a search for lower electronic states, 2 runs (93 atoms): 117 to 120 s each on 8 vCPUs (AMD EPYC)."]}